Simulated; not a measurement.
{"property": "how strain changes a point defect's energies", "host": "C54 TiSi2", "formula": "TiSi2", "defect": "Hf on a site of Ti", "symbol": "Hf_Ti", "method": "Plane-wave PAW DFT, in a supercell of 96 sites with 4×4×4 k-points, Methfessel–Paxton smearing of 0.2 eV and the defect's own symmetry, at 0 K and without vibrations, dispersion or spin–orbit coupling. It started on that site and was rattled and relaxed, and no other site was searched. PBEsol relaxed the atoms to 0.005 eV/Å without strain, and to 0.01 at each strain of the series. r²SCAN and RPBE each moved the atoms again, without strain. Each method has its own lattice and elastic constants, and its cutoff's middle is 390 eV in PBEsol, 450 eV in r²SCAN and 390 eV in RPBE. Each relaxed cell was searched for lower electronic states of that symmetry. A strained one starts from the unstrained structure and magnetic order, so another form may come lower under strain. Dipoles come from the stress less the perfect supercell's, averaged over the defect's own symmetry.", "known_error": "On about 4×4×4 k-points the main method (PBEsol, or RPBE in Fe, Co and Ni) missed 63 measured volumes of solutes and vacancies in elemental metals by just over 25% of their mean size on average, with every clear sign right, which narrowly fails a mark that was set beforehand. It was worst in iron and for both vacancies that were checked, whose contractions came out about twice the measured ones. No compound was checked. The series' departures from straight lines depend on the k-mesh, and are unsure.", "definitions": "Strain and stress are positive in tension. The conventional cell's a lies along x and its b in the plane of x and y, and tensors are listed as xx, yy, zz, yz, xz and xy. The elastic dipole is minus the formation energy's slope in the strain, with the atoms' chemical potentials fixed. The relaxation volume is that energy's slope in the pressure, where 1 Å³ is 6.24 meV/GPa. It's the crystal's change of volume at a fixed number of sites. An atom's listed neighbours are only its nearest, and may leave out bonds that are over about a tenth longer. Under biaxial strain the crystal is a film on the named plane with a free face, and under uniaxial stress a bar along the named direction with free sides, both by linear elasticity.", "notes": ["In this host the slopes under biaxial strain or uniaxial stress may depend on the k-mesh. In three of eight repeats on a finer k-mesh in non-cubic metals, a single defect's slope under biaxial strain or uniaxial stress moved by 12 to 17%, while its volume held."], "host_crystal": {"space_group": "Fddd", "a_b_c_Å": {"PBEsol": [4.761, 8.179, 8.499], "r²SCAN": [4.779, 8.228, 8.52], "RPBE": [4.836, 8.321, 8.611]}, "volume_per_atom_Å3": {"PBEsol": 13.79, "r²SCAN": 13.96, "RPBE": 14.44}, "bulk_modulus_GPa": {"PBEsol": 151, "r²SCAN": 147, "RPBE": 133}, "elastic_constants_in_PBEsol_GPa": {"C11": 336, "C12": 31, "C13": 87, "C22": 338, "C23": 27, "C33": 428, "C44": 76, "C55": 111, "C66": 124}}, "structure_in_PBEsol": {"point_group_within_0.04_Å": "222", "in_words": "One Hf has 4 Si at 2.60 Å and 6 Si at 2.77 to 2.80 Å, and lies on a site of Ti, which in the perfect crystal has 10 neighbours at a mean 2.66 Å.", "nearest_atoms_Å": ["Hf 0.00 0.00 0.00", "Si -1.22 0.73 -2.17", "Si 1.22 0.73 2.17", "Si -1.22 -0.73 2.17", "Si 1.22 -0.73 -2.17", "Si -2.42 -1.36 0.00", "Si -2.42 1.36 0.00", "Si 2.42 -1.36 0.00", "Si 2.42 1.36 0.00", "Si 0.00 -2.80 0.00", "Si 0.00 2.80 0.00"]}, "Bader_charges_and_volumes_in_PBEsol": "Hf +1.10 e and 13.4 Å³; the perfect host's Si -0.54 e and 15.6 Å³; the perfect host's Ti +1.08 e and 10.2 Å³", "elastic_dipole_eV": {"PBEsol": [6.3, 5.0, 6.7, 0.0, 0.0, 0.0], "r²SCAN": [6.5, 5.0, 6.8, 0.0, 0.0, 0.0], "RPBE": [5.9, 4.7, 6.3, 0.0, 0.0, 0.0]}, "relaxation_volume_Å3": {"PBEsol": 6.2, "r²SCAN": 6.5, "RPBE": 6.6}, "slopes_of_the_formation_energy": {"meV_per_%_of_biaxial_strain": {"(0 0 1)": {"PBEsol": -95, "r²SCAN": -97, "RPBE": -89}}, "meV_per_%_of_strain_under_uniaxial_stress": {"[1 0 0]": {"PBEsol": -46, "r²SCAN": -49, "RPBE": -44}}}, "agreement_of_the_methods": "Each of the defect's volumes and slopes has 3 methods. Of the 3 that aren't close to zero, they agree on every sign, and their range is a median 9% of the largest size.", "series_in_PBEsol": {"hydrostatic_pressure": {"volume_change_%": [-1.5, 0.0, 1.5], "pressure_GPa": [2.35, 0.0, -2.19], "defect": {"change_in_formation_energy_meV": [90, 0, -86], "mean_distance_from_Hf_to_its_10_nearest_Si_Å": [2.695, 2.709, 2.723]}}, "biaxial_strain_on_(0 0 1)": {"strain_%": [-2.0, -1.0, 0.0, 1.0, 2.0], "stress_GPa": [-7.89, -3.73, 0.0, 3.33, 6.28], "volume_change_per_unit_strain": 1.73, "defect": {"change_in_formation_energy_meV": [206, 98, 0, -90, -173], "mean_distance_from_Hf_to_its_10_nearest_Si_Å": [2.675, 2.692, 2.709, 2.726, 2.743]}}, "uniaxial_stress_along_[1 0 0]": {"strain_%": [-1.0, 0.0, 1.0], "stress_GPa": [-3.27, 0.0, 3.06], "volume_change_per_unit_strain": 0.73, "defect": {"change_in_formation_energy_meV": [47, 0, -44], "mean_distance_from_Hf_to_its_10_nearest_Si_Å": [2.701, 2.709, 2.717]}}}, "run_times": ["PBEsol relaxation, in the DFT code (96 atoms): 16 s on 32 vCPUs (AMD EPYC).", "PBEsol relaxation and search for lower states of the perfect supercell, in the DFT code (96 atoms): 91 s on 32 vCPUs (AMD EPYC).", "PBEsol relaxation and search for lower states, in the DFT code (96 atoms): 165 s on 32 vCPUs (AMD EPYC).", "PBEsol relaxations and searches for lower states under strain of the perfect supercell, in the DFT code, 3 runs (96 atoms): 197 to 378 s each on 32 vCPUs (AMD EPYC).", "PBEsol relaxations and searches for lower states under strain, in the DFT code, 3 runs (96 atoms): 525 to 716 s each on 32 vCPUs (AMD EPYC, Intel Xeon).", "r²SCAN relaxation and search for lower states of the perfect supercell, in the DFT code (96 atoms): 160 s on 32 vCPUs (AMD EPYC).", "r²SCAN relaxation and search for lower states, in the DFT code (96 atoms): 305 s on 32 vCPUs (AMD EPYC).", "RPBE relaxation and search for lower states of the perfect supercell, in the DFT code (96 atoms): 89 s on 32 vCPUs (AMD EPYC).", "RPBE relaxation and search for lower states, in the DFT code (96 atoms): 246 s on 32 vCPUs (Intel Xeon)."]}